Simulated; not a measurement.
{"material": "amorphous SiO₂/largely crystalline HfO₂ with an oxide layer of 75% Ti and 25% Li", "family": "dipole layers between amorphous silica and largely crystalline hafnia", "design": {"dopant": "Li", "codopant": "Ti", "share": 75}, "added_cations_1e14_per_cm2": {"Li": 1.81, "Ti": 5.44}, "method": "Learned potentials made this structure. NEP89 quenched the two films, and PET-MAD relaxed them, and then, with every mass set to 25 u, melted the middle of the stack at 5000 K, held it at 3200 K for 4.5 ps, cooled it to 1400 K in 9 ps and then to 100 K, and relaxed it. r²SCAN at 500 eV (PAW, Γ point, dipole correction) then relaxed it for up to 12 steps, towards 0.12 eV/Å. Atoms tagged 0 stayed where the potentials put them, and those tagged 2 moved as one body. The undoped stacks' and crystalline oxides' values were calculated beforehand in the DFT code, with the same PAW files. A threshold shift is the vacuum step of a blank, which is the same stack with a layer of HfO₂, less this stack's.", "check_against_measurements": "This method missed its check: for six elements, differences between mean shifts were 0.32 V off, where 0.25 was allowed and predicting no change gives 0.44. That supports a large change's direction, and not its size. The other quantities are unchecked. No measured shift was compared for Li. Measured with Ti alone, in other stacks: about +0.25 V for 1 nm of its oxide (Maeng et al., Applied Physics Letters 96, 082905, 2010).", "limits": "There is no silicon channel, gate metal or fixed charge, and the layer was put at the interface by hand. The potentials have no explicit long-range electrostatics. PET-MAD's energies favour large dipoles more than r²SCAN's do, so it probably exaggerates differences between layers. The slab's free faces can set its gap. The melt's height is fixed by an assumed volume for each oxide, which the added thickness mostly repeats.", "note": "This is one small glass. Its step scatters from glass to glass by 0.6 to 1.2 V, depending on the layer, so only the mean of many is a prediction. A state's shares are as the DFT code divides it among the atoms, and another division would give other shares.", "zero_of_the_shifts": "The blank only adds HfO₂ to HfO₂, which should shift nothing, yet its vacuum step lies 0.26 ± 0.05 V from that of the stack with no layer, for an unknown cause. So the zero of these shifts is unsure by about that much, and those from the blank were mostly more negative than the measured ones.", "threshold_shift_of_all_cells_V": {"mean": -0.454, "standard_error": 0.077, "cells": 128, "mean_from_the_stack_with_no_layer": -0.189}, "r2SCAN": {"vacuum_step_hafnia_less_silica_eV": -1.689, "slab_gap_eV": 2.251, "highest_filled_state_shares": {"Si": 0.05, "O": 0.93, "Hf": 0.0, "Ti": 0.0, "Li": 0.02}, "lowest_empty_state_shares": {"Si": 0.01, "O": 0.19, "Hf": 0.02, "Ti": 0.79, "Li": 0.0}, "threshold_shift_V": 0.293, "largest_force_left_eV_per_angstrom": 0.099, "dopants": {"Li": {"effective_coordination_number": 2.67, "oxygen_bond_angstrom": 1.88, "share_of_its_oxygens_on_Si": 1.0, "share_of_its_oxygens_on_Hf": 0.25}, "Ti": {"effective_coordination_number": 4.28, "oxygen_bond_angstrom": 1.869, "share_of_its_oxygens_on_Si": 0.35, "share_of_its_oxygens_on_Hf": 0.65}}, "Si_O_Si_bridges": 41, "oxygens_on_one_Si": 14, "O_O_bonds": 0}, "structure_from_the_learned_potentials": {"cell_angstrom": [10.5, 10.5, 28.0], "elements": "Si O O Si O O O O O O O O O O Si O O O O Si O Si O Si O O O Si O O Si O Si Si O O O O O Si O O Si Si Si Si Si O O O O O O Si Si O O O Si Si Si Si O O O O O O Si Si O O O O Hf O O Hf Hf O O Hf O O O O O Hf Hf O O Hf Hf O O Hf O O O O O Hf O O O Hf Hf Hf O O Hf O O O Hf O O O O O O O O Hf O Hf Hf Hf Hf O O O O O O O O Hf Hf Hf Hf O O O O Ti O O Ti Ti Li O O Ti O O Li O O O Ti O Ti O O", "tags": "100111110011010010000000101011011001100100010100000110010011110011111001221221222221111112221121211121212221121212221122112211212111221212221111111111111111111111111", "positions_angstrom": [[4.993, 5.066, 9.604], [6.033, 1.217, 6.055], [3.886, 8.082, 8.371], [3.233, 1.756, 13.408], [1.134, 6.679, 11.586], [6.986, 4.895, 14.253], [10.215, 0.923, 9.36], [6.16, 4.032, 10.019], [4.447, 2.524, 7.781], [1.002, 2.716, 5.018], [3.39, 2.9, 12.257], [7.62, 2.426, 11.442], [8.086, 0.843, 7.741], [1.386, 7.776, 9.433], [3.244, 1.565, 8.311], [6.092, 9.52, 7.587], [1.753, 1.089, 13.584], [9.304, 9.105, 7.79], [6.905, 5.936, 5.783], [1.547, 9.244, 5.622], [5.449, 5.414, 8.034], [9.769, 4.477, 8.251], [0.288, 3.91, 7.15], [2.596, 6.413, 5.745], [7.824, 1.005, 13.816], [10.462, 9.365, 5.343], [8.24, 9.798, 10.032], [6.982, 0.121, 6.757], [6.273, 6.592, 19.364], [3.529, 4.356, 10.016], [2.14, 1.703, 5.633], [7.987, 4.982, 11.571], [9.539, 7.686, 14.265], [4.805, 9.402, 8.558], [7.857, 9.764, 5.689], [8.756, 3.642, 9.275], [9.413, 7.36, 10.369], [8.753, 5.523, 7.56], [1.642, 5.239, 5.147], [2.791, 3.05, 10.762], [5.622, 3.816, 5.882], [9.032, 7.354, 5.726], [8.516, 5.862, 5.996], [8.545, 2.017, 12.731], [4.952, 2.414, 6.231], [0.399, 1.164, 10.853], [9.152, 8.893, 6.154], [4.192, 6.049, 5.725], [2.104, 0.169, 5.081], [2.278, 7.878, 5.04], [9.487, 4.816, 5.135], [3.212, 1.765, 9.875], [1.209, 10.284, 11.159], [5.515, 5.344, 6.398], [2.284, 7.912, 8.122], [5.428, 9.136, 10.023], [2.138, 6.531, 7.3], [2.01, 1.713, 7.269], [8.981, 10.471, 8.829], [0.319, 6.683, 10.169], [8.234, 4.953, 13.172], [7.672, 3.763, 10.514], [3.814, 0.082, 8.149], [1.738, 9.137, 7.225], [0.247, 5.31, 9.284], [1.182, 2.655, 10.821], [5.091, 6.475, 10.461], [0.462, 2.783, 15.602], [4.982, 7.98, 11.076], [0.465, 4.179, 5.56], [3.65, 2.209, 5.283], [5.769, 8.314, 12.479], [7.36, 10.146, 22.916], [2.112, 3.134, 22.933], [7.661, 8.453, 18.836], [2.112, 10.139, 22.921], [4.555, 6.632, 22.982], [2.478, 8.288, 18.938], [5.984, 3.135, 21.442], [9.799, 3.138, 22.979], [7.359, 3.142, 22.909], [0.739, 10.14, 21.449], [9.801, 6.642, 22.973], [1.111, 10.106, 19.329], [9.182, 8.506, 17.457], [6.525, 5.299, 17.187], [4.491, 1.457, 17.645], [10.352, 10.147, 17.717], [7.72, 4.874, 18.89], [2.112, 6.642, 22.932], [4.555, 3.129, 22.977], [0.741, 3.141, 21.458], [2.384, 4.842, 18.875], [1.014, 6.679, 19.29], [10.124, 4.889, 21.164], [5.002, 9.929, 17.21], [2.148, 8.387, 20.969], [9.292, 1.34, 17.322], [6.278, 10.17, 19.194], [1.011, 4.956, 17.393], [7.396, 8.389, 20.964], [1.524, 8.56, 12.108], [10.123, 8.391, 21.158], [1.21, 8.354, 17.379], [2.151, 4.892, 20.976], [8.654, 8.39, 22.546], [3.404, 1.382, 22.554], [7.683, 1.28, 18.663], [0.684, 10.187, 15.722], [7.398, 4.897, 20.96], [2.737, 1.29, 18.96], [4.555, 10.132, 22.98], [10.484, 7.178, 15.476], [9.801, 10.14, 22.972], [8.651, 1.39, 22.543], [7.395, 1.39, 20.958], [8.968, 4.648, 16.871], [3.583, 6.594, 19.198], [10.123, 1.393, 21.159], [4.868, 1.383, 21.158], [3.654, 9.943, 18.87], [3.551, 3.148, 19.149], [4.873, 4.886, 21.167], [3.404, 8.382, 22.555], [1.444, 1.458, 17.48], [4.995, 6.607, 17.751], [8.651, 4.889, 22.546], [10.334, 6.685, 17.454], [5.986, 10.135, 21.447], [6.234, 8.234, 17.402], [1.001, 3.221, 19.325], [3.708, 8.068, 17.021], [2.148, 1.394, 20.97], [4.872, 8.383, 21.164], [4.238, 0.499, 12.998], [7.361, 6.641, 22.925], [8.812, 6.53, 18.86], [0.742, 6.64, 21.455], [5.99, 6.636, 21.452], [3.407, 4.883, 22.56], [10.412, 3.105, 17.549], [8.747, 3.134, 18.96], [6.988, 0.225, 16.771], [3.987, 4.799, 17.379], [2.688, 8.599, 13.985], [4.437, 9.272, 13.41], [8.991, 6.317, 13.559], [6.529, 2.845, 16.542], [7.316, 10.184, 15.023], [4.991, 3.207, 17.761], [8.901, 8.82, 11.445], [10.313, 8.574, 13.161], [3.346, 2.349, 14.92], [1.664, 1.52, 15.419], [6.197, 3.211, 19.192], [8.896, 3.459, 13.494], [8.282, 8.073, 9.188], [8.815, 10.214, 19.196], [3.216, 10.347, 16.04], [9.821, 1.304, 12.066], [2.109, 9.018, 15.746], [5.557, 9.573, 14.946], [7.39, 4.266, 15.914], [8.321, 8.704, 14.771], [3.526, 8.441, 11.648]]}, "structure_after_r2SCAN": {"cell_angstrom": [10.5, 10.5, 28.0], "elements": "Si O O Si O O O O O O O O O O Si O O O O Si O Si O Si O O O Si O O Si O Si Si O O O O O Si O O Si Si Si Si Si O O O O O O Si Si O O O Si Si Si Si O O O O O O Si Si O O O O Hf O O Hf Hf O O Hf O O O O O Hf Hf O O Hf Hf O O Hf O O O O O Hf O O O Hf Hf Hf O O Hf O O O Hf O O O O O O O O Hf O Hf Hf Hf Hf O O O O O O O O Hf Hf Hf Hf O O O O Ti O O Ti Ti Li O O Ti O O Li O O O Ti O Ti O O", "tags": "100111110011010010000000101011011001100100010100000110010011110011111001221221222221111112221121211121212221121212221122112211212111221212221111111111111111111111111", "positions_angstrom": [[5.003, 5.032, 9.574], [6.033, 1.217, 6.055], [3.886, 8.082, 8.371], [3.389, 1.773, 13.27], [1.199, 6.586, 11.559], [6.999, 4.894, 14.034], [10.233, 0.948, 9.301], [6.126, 3.938, 9.959], [4.447, 2.524, 7.781], [1.002, 2.716, 5.018], [3.476, 2.967, 12.175], [7.652, 2.362, 11.334], [8.086, 0.843, 7.741], [1.412, 7.768, 9.465], [3.244, 1.565, 8.311], [6.092, 9.52, 7.587], [1.917, 1.08, 13.401], [9.304, 9.105, 7.79], [6.905, 5.936, 5.783], [1.547, 9.244, 5.622], [5.449, 5.414, 8.034], [9.769, 4.477, 8.251], [0.288, 3.91, 7.15], [2.596, 6.413, 5.745], [7.875, 0.983, 13.683], [10.462, 9.365, 5.343], [8.292, 9.805, 10.038], [6.982, 0.121, 6.757], [6.426, 6.57, 19.124], [3.513, 4.385, 9.947], [2.14, 1.703, 5.633], [8.008, 4.934, 11.4], [9.619, 7.642, 14.062], [4.805, 9.402, 8.558], [7.857, 9.764, 5.689], [8.747, 3.578, 9.183], [9.459, 7.348, 10.37], [8.753, 5.523, 7.56], [1.642, 5.239, 5.147], [2.808, 3.082, 10.709], [5.622, 3.816, 5.882], [9.032, 7.354, 5.726], [8.516, 5.862, 5.996], [8.597, 1.994, 12.61], [4.952, 2.414, 6.231], [0.456, 1.167, 10.772], [9.152, 8.893, 6.154], [4.192, 6.049, 5.725], [2.104, 0.169, 5.081], [2.278, 7.878, 5.04], [9.487, 4.816, 5.135], [3.24, 1.77, 9.873], [1.282, 10.292, 11.027], [5.515, 5.344, 6.398], [2.284, 7.912, 8.122], [5.503, 9.106, 9.981], [2.138, 6.531, 7.3], [2.01, 1.713, 7.269], [8.997, 10.478, 8.813], [0.342, 6.628, 10.178], [8.27, 4.936, 12.987], [7.656, 3.689, 10.399], [3.814, 0.082, 8.149], [1.738, 9.137, 7.225], [0.249, 5.269, 9.296], [1.207, 2.68, 10.77], [5.174, 6.419, 10.451], [0.564, 2.778, 15.376], [5.069, 7.934, 11.012], [0.465, 4.179, 5.56], [3.65, 2.209, 5.283], [5.844, 8.28, 12.416], [7.538, 10.14, 22.678], [2.29, 3.129, 22.695], [7.813, 8.448, 18.607], [2.29, 10.134, 22.683], [4.733, 6.626, 22.744], [2.628, 8.283, 18.698], [6.162, 3.13, 21.204], [9.977, 3.133, 22.741], [7.537, 3.137, 22.672], [0.917, 10.135, 21.212], [9.979, 6.637, 22.735], [1.273, 10.102, 19.089], [9.315, 8.505, 17.236], [6.66, 5.312, 16.935], [4.63, 1.445, 17.433], [10.481, 10.147, 17.501], [7.86, 4.866, 18.639], [2.289, 6.637, 22.694], [4.733, 3.124, 22.739], [0.919, 3.136, 21.22], [2.531, 4.842, 18.637], [1.176, 6.672, 19.058], [10.302, 4.884, 20.926], [5.142, 9.93, 17.003], [2.326, 8.382, 20.732], [9.43, 1.34, 17.107], [6.434, 10.176, 18.975], [1.146, 4.949, 17.165], [7.574, 8.384, 20.727], [1.605, 8.521, 11.906], [10.3, 8.386, 20.92], [1.334, 8.34, 17.152], [2.329, 4.887, 20.739], [8.832, 8.385, 22.309], [3.582, 1.377, 22.317], [7.835, 1.282, 18.446], [0.791, 10.194, 15.516], [7.576, 4.892, 20.723], [2.886, 1.282, 18.725], [4.732, 10.127, 22.742], [10.553, 7.119, 15.268], [9.979, 10.135, 22.735], [8.829, 1.384, 22.306], [7.572, 1.385, 20.72], [9.073, 4.615, 16.655], [3.737, 6.591, 18.966], [10.301, 1.388, 20.922], [5.046, 1.378, 20.92], [3.808, 9.935, 18.659], [3.707, 3.146, 18.933], [5.051, 4.881, 20.929], [3.581, 8.376, 22.317], [1.575, 1.474, 17.264], [5.138, 6.606, 17.521], [8.829, 4.884, 22.309], [10.47, 6.674, 17.234], [6.163, 10.13, 21.209], [6.367, 8.236, 17.203], [1.165, 3.219, 19.092], [3.842, 8.071, 16.795], [2.326, 1.389, 20.732], [5.049, 8.378, 20.926], [4.414, 0.539, 12.849], [7.539, 6.636, 22.688], [8.959, 6.518, 18.63], [0.92, 6.635, 21.217], [6.168, 6.631, 21.214], [3.584, 4.878, 22.322], [10.544, 3.105, 17.325], [8.898, 3.132, 18.75], [7.136, 0.212, 16.571], [4.117, 4.791, 17.154], [2.767, 8.633, 13.79], [4.519, 9.296, 13.269], [9.055, 6.28, 13.364], [6.646, 2.844, 16.325], [7.41, 10.134, 14.844], [5.113, 3.199, 17.549], [8.995, 8.835, 11.413], [10.404, 8.56, 12.993], [3.472, 2.343, 14.792], [1.771, 1.515, 15.216], [6.35, 3.204, 18.961], [8.918, 3.447, 13.364], [8.327, 8.079, 9.197], [8.965, 10.213, 18.972], [3.32, 10.361, 15.851], [9.898, 1.29, 12.006], [2.226, 9.031, 15.546], [5.637, 9.569, 14.809], [7.499, 4.255, 15.672], [8.382, 8.631, 14.564], [3.607, 8.417, 11.525]]}, "run_times": ["melt and quench of 2 cells with the learned potential PET-MAD, 64 runs (165 atoms): 2,270 to 5,485 s each on 4 vCPUs (AMD EPYC, Intel Xeon).", "r²SCAN relaxation, 128 runs (165 atoms): 124 to 843 s each on 16 vCPUs (AMD EPYC, Intel Xeon).", "HSE06 single point, 4 runs (165 atoms): 485 to 1,230 s each on 16 vCPUs (AMD EPYC, Intel Xeon)."]}